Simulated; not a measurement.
{"material": "amorphous Si₅₄Al₂₃La₁₈B₅ oxide", "nominal_atomic_percent": {"Al": 8.3, "B": 1.81, "La": 6.5, "O": 63.9, "Si": 19.49}, "how_its_cells_were_made": "The learned potential PET-MAD-S 1.6 cooled 6 melts of about 98 atoms (starting temperature 4100 to 4500 K) at 110 to 120 K/ps, with its pressure corrected to DFT's, to 45% of their starting temperature, and then to 300 K in a few ps. VASP, in r²SCAN+rVV10 without spin, then relaxed each glass's atoms and volume at 0 K. Springs kept the hot anions from pairing. So fast a quench leaves more disorder than a real glass has, and the composition may really crystallise or unmix.", "cells": 6, "density": {"method": "The volume that VASP's r²SCAN+rVV10 gave after the learned potential's quench.", "known_error": "It was 4% from the measured density (root mean square) in 45 oxide glasses and dense films.", "g_per_cm3": 3.24}, "thermal_conductivity": {"method": "Calculated by the harmonic theory of Allen and Feldman, in r²SCAN+rVV10 without spin, by our plane-wave PAW DFT code. That relaxed each cell's atoms again at its volume, to 0.003 eV/Å, and found its force constants by perturbation theory, at 500 eV and Γ. They were interpolated to 4×4×4 wavevectors, with the long-ranged forces of the Born charges. A mode's diffusivity sums its couplings to the others by the heat flux, and we gave that sum's delta function a Gaussian's standard deviation of 1.4 to 1.5 meV, which is four spacings of the lower half of the modes. The modes have Bose–Einstein statistics, and the structure is frozen at every temperature. Anharmonicity, the long free paths of sound waves, any electrons' heat and a film's interfaces are left out.", "known_error": "It usually reads low, and it failed its check on films. For about 55 bulk oxide glasses at room temperature, it gave a median 0.8 of the measured value, and 0.65 to 1.1 for eight in ten. About a quarter of those were measured as diffusivities, which we multiplied by our own heat capacities. For 19 oxide and nitride films the median was 0.8 too, but that range was 0.5 to 1.6, and it predicted the changes between one laboratory's films no better than assuming none. In–Zn and In–Ga–Zn oxides read 0.45 to 0.75, and no oxide of Hf or Zr could be checked. Other temperatures are nearly unchecked, and the cold values can be much lower still, as Si₃N₄'s was at 100 K.", "numerical_tests": "In tests on three to fourteen oxide cells each, other k-points, a higher cutoff or HSE06 moved the value at 300 K by under 2%. Twice the atoms moved Al₂O₃'s by 2%, and SiO₂'s by −1 ± 8%. VASP's force constants, with our own sum, agreed within 3% in two cells.", "cautions": ["Some of these results are doubtful; see the notes after them."], "at_300_k_w_per_m_k": 0.749, "its_standard_error_over_the_cells": 0.01, "by_cell_at_300_k_w_per_m_k": {"1": 0.783, "2": 0.743, "3": 0.706, "4": 0.719, "5": 0.768, "6": 0.777}, "thermal_diffusivity_at_300_k_mm2_per_s": 0.396, "by_temperature_w_per_m_k": {"100 K": 0.381, "150 K": 0.523, "200 K": 0.623, "250 K": 0.695, "300 K": 0.749, "400 K": 0.823, "500 K": 0.868, "600 K": 0.897}, "notes_on_the_results": {"cautions": ["In cells 2 and 4, some interpolated modes away from Γ are imaginary, and are left out."]}}, "minimum_thermal_conductivity": {"method": "Cahill and Pohl's formula, for comparison, with the speeds of sound from Voigt's averages of VASP's r²SCAN+rVV10 elastic constants. For those a learned potential proposed how the ions follow a strain.", "known_error": "For about 75 oxides and nitrides, the value at 300 K was a median 1.0 times the measured one, and 0.7 to 1.6 for eight in ten. Such cells' Young's moduli average about a fifth under the measured ones, so the speeds are probably a tenth low.", "longitudinal_and_transverse_speeds_km_per_s": [5.17, 2.9], "at_300_k_w_per_m_k": 0.94, "at_high_temperature_w_per_m_k": 1.0}, "thermodynamics": {"method": "Our harmonic sums over the same r²SCAN+rVV10 modes of our DFT code, at constant volume.", "known_error": "They weren't checked against measurements. They leave out anharmonicity, expansion, the glass transition and the configurational entropy.", "heat_capacity_j_per_g_k": {"100 K": 0.229, "150 K": 0.345, "200 K": 0.441, "250 K": 0.52, "300 K": 0.585, "400 K": 0.681, "500 K": 0.746, "600 K": 0.789}, "vibrational_entropy_at_300_k_j_per_k_and_mole_of_atoms": 16.2, "zero_point_energy_mev_per_atom": 94.2}, "vibrations": {"method": "Our sums over the same harmonic r²SCAN+rVV10 modes and Allen–Feldman diffusivities of our DFT code, with the cells pooled. A participation ratio is 1 where all atoms share a mode's energy equally.", "known_error": "They weren't checked against measurements. In four cells of various glasses, VASP's wavenumbers agreed within about 5 cm⁻¹ (root mean square). So small a cell describes the lowest band poorly, and overstates a localised mode's participation ratio.", "columns": ["per cent of the modes", "their mean diffusivity in mm²/s", "per cent of the conductivity at 300 K", "their mean participation ratio at Γ", "per cent of the infrared intensity at Γ, by the Born charges of every cell"], "by_wavenumber_per_cm": {"0 to 100": [7.9, 0.661, 20.4, 0.22, 0.7], "100 to 200": [14.0, 0.499, 26.6, 0.4, 2.6], "200 to 300": [12.8, 0.417, 18.8, 0.46, 3.4], "300 to 400": [12.2, 0.374, 14.4, 0.43, 6.1], "400 to 500": [11.2, 0.302, 9.2, 0.43, 9.7], "500 to 600": [6.6, 0.234, 3.6, 0.35, 5.0], "600 to 700": [6.3, 0.216, 2.6, 0.28, 5.7], "700 to 800": [6.3, 0.197, 1.9, 0.26, 6.6], "800 to 900": [4.3, 0.087, 0.4, 0.11, 8.4], "900 to 1000": [6.2, 0.129, 0.7, 0.13, 19.0], "1000 to 1100": [6.7, 0.198, 0.9, 0.16, 17.8], "1100 to 1200": [3.8, 0.197, 0.4, 0.1, 8.6], "1200 to 1300": [1.0, 0.107, 0.0, 0.04, 3.1], "1300 to 1400": [0.3, 0.065, 0.0, 0.02, 1.4], "1400 to 1500": [0.4, 0.058, 0.0, 0.02, 1.9]}}, "dielectric_response": {"method": "Perturbation theory in r²SCAN+rVV10 by our DFT code, on a shifted 2×2×2 mesh, with the ions' part from the harmonic modes at Γ. One soft mode can dominate that part in a cell, so these are medians over every cell.", "known_error": "These weren't themselves checked against measurements. In 356 oxide cells both constants were a median 2% above those of a method in VASP, whose static constant erred by about 25% against measured oxides. That one was 1.6 to 1.8 times too high for five of nine films with much La or Zr, and only 0.4 to 0.6 of the four highest measured constants, those of Nb₂O₅, SrTa₂O₆, LaLuO₃ and a bismuth borate.", "electronic_dielectric_constant": 2.67, "static_dielectric_constant": 7.81, "mean_born_charges_e": {"Al": 2.7, "B": 2.25, "La": 3.85, "O": -1.78, "Si": 3.2}}, "run_times": ["r²SCAN+rVV10 relaxation, perturbation theory with a field and Allen–Feldman sums in our DFT code, 6 runs (97 to 102 atoms): 410 to 466 s each on 16 vCPUs (AMD EPYC)."]}